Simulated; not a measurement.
{"formula": "Ce3CuS6", "space_group": "Cmc2_1", "property": "relaxed structure and formation energy", "method": {"name": "r²SCAN", "program": "dft", "known_error": "On compounds other than oxides and halides in our tests, it missed measured formation enthalpies by 0.06 eV per atom and volumes by 1.6% on average. Its competing phases and elements may have used any of our builds. Put on one zero, their energies agreed within 0.13 meV per atom in nine of ten, but about one magnetic run in fifty ended in another state."}, "notes": ["A learned potential took the relaxation's first steps, and DFT finished it. No distortion of lower symmetry was looked for, except any that an order of spins or orbitals brings, so the crystal may be unstable against one.", "The hull is built from a list of measured and predicted phases of these elements, in the same method. Most of those were relaxed by a learned potential and then loosely by DFT, which in a few left the potential's cell as it was.", "In our tests the cohesive energies of 22 transition metals missed by 0.4 eV per atom on average, and a compound carries its elements' errors in proportion.", "A label such as Ce1 counts that element's sites, in the structure's order.", "The formation energy is relative to fcc Ce, fcc Cu and orthorhombic S₈.", "Our list of phases has no other structure of this formula, so none was compared.", "r²SCAN leaves the 4f electron of trivalent Ce at the Fermi level, which can make an insulator a metal. A partly filled 4f shell has several states in r²SCAN, and a calculation can end in one that is up to 0.1 eV per atom above the lowest.", "Beside the open 4f shell of trivalent Ce, Eu or Yb, the gap in r²SCAN usually opens at the 4f levels, and was 4 to 8 times too narrow in our tests on five oxides.", "r²SCAN can choose the wrong magnetic order, or give one to a crystal that really has none.", "The moment on Ce is the spin alone, without the orbital moment, which opposes the spin and is usually larger."], "caution": "Some of these results are doubtful; see the notes after them.", "structure": {"cell": {"a": 10.829, "b": 13.308, "c": 6.466}, "sites": [["Ce", "4a", 0, 0.1108, 0], ["Ce", "8b", 0.1775, 0.396, 0.0856], ["Cu", "4a", 0, 0.302, 0.6357], ["S", "4a", 0, 0.2753, 0.2794], ["S", "4a", 0, 0.4634, 0.7724], ["S", "8b", 0.1597, 0.0265, 0.2914], ["S", "8b", 0.1663, 0.2325, 0.8058]], "relaxed_in": "r²SCAN", "before_relaxation": {"source": "a calculated one from the Alexandria database", "space_group": "Cmc2_1", "cell": {"a": 10.83, "b": 13.355, "c": 6.448}, "sites": [["Ce", "4a", 0, 0.111, 0], ["Ce", "8b", 0.1783, 0.3955, 0.083], ["Cu", "4a", 0, 0.304, 0.6409], ["S", "4a", 0, 0.2788, 0.2794], ["S", "4a", 0, 0.4648, 0.779], ["S", "8b", 0.1613, 0.0251, 0.2913], ["S", "8b", 0.1689, 0.2334, 0.8053]]}}, "values": {"formation_energy_eV_per_atom": -1.89, "energy_above_hull_meV_per_atom": 27, "cohesive_energy_eV_per_atom": 5.24, "band_gap_eV": 0.17, "gap_is_direct": true, "least_direct_gap_eV": 0.17, "density_g_per_cm3": 4.82, "volume_Å3_per_atom": 23.29, "magnetic_order": "antiferromagnetic", "kind_of_order_is_decided_in_this_method": false, "net_moment_μB_per_formula_unit": 0.0, "dimensions_of_bonding": 3, "is_polar": true, "nearest_neighbours_Å": {"Cu–S": 2.3, "Ce–S": 2.73}, "neighbours": {"Ce1": "7 S at 2.73 to 2.86 Å", "Ce2": "7 S at 2.79 to 2.94 Å", "Cu": "4 S (2 at 2.30, 1 at 2.32 and 1 at 2.33 Å) [CuS₄ tetrahedron, angles 101 to 121°]", "S1 and S4": "1 Cu at 2.30 to 2.33 Å and 3 Ce at 2.73 to 2.84 Å", "S2": "1 Cu at 2.32 Å and 4 Ce (2 at 2.93 and 2 at 2.94 Å)", "S3": "4 Ce (2 at 2.79, 1 at 2.81 and 1 at 2.86 Å)"}, "shortest_distances_of_other_pairs_Å": {"Ce–Cu": 3.47, "Ce–Ce": 3.84}, "lowest_mixture_of_other_formulas": [{"formula": "Ce3Cu2S7", "space_group": "P6_3", "share_of_atoms": 0.6, "formation_energy_eV_per_atom": -1.651, "structure_is_by_analogy": true}, {"formula": "Ce3S5", "space_group": "Pnma", "share_of_atoms": 0.4, "formation_energy_eV_per_atom": -2.314, "structure_is_by_analogy": true}], "energy_above_that_mixture_meV_per_atom": 27}, "notes_on_the_results": {"notes": ["The lowest orders that were compared lie within 1 meV per magnetic atom of each other, so in this method the crystal would order only below about 10 K, if at all, unless other pairs of spins couple more strongly.", "Through its 7 S, Ce1 shares edges with 8 Ce and 1 Cu, and corners with 2 Ce and 1 Cu. Through its 7 S, Ce2 shares a face with 1 Ce, edges with 5 Ce and 1 Cu, and corners with 5 Ce and 3 Cu. Through its 4 S, Cu shares edges with 3 Ce, and corners with 7 Ce.", "The relaxed crystal is itself among the listed phases, one from Alexandria.", "The magnetic order is undecided, since the lowest states are too close to rank with confidence.", "The band gap is direct, at a point near k = (0.6, 0.07, 0). The valence bands are as high at the zone-boundary point k = (0, 1, 0), to within 0.01 eV. The conduction bands are as low at the zone-boundary point k = (0.5, 0.5, 0), to within 0.01 eV. Here k is in the reciprocal axes of the conventional cell."]}, "run_times": {"relaxation_and_ground_state": ["The learned potential PET-MAD, first guess at the structure, which DFT may not use (20 atoms): 11 s on 4 vCPUs (Intel Xeon).", "r²SCAN single point, 2 runs (20 atoms, spin-polarised): 10 min (90 k-points) and 11 min (24 k-points) on 4 vCPUs (Intel Xeon 6975P-C).", "r²SCAN single point (20 atoms, 128 k-points, spin-polarised): 7.8 min on 16 vCPUs (AMD EPYC).", "r²SCAN relaxation (20 atoms, 90 k-points, spin-polarised, 7 steps): 14 min on 16 vCPUs (Intel Xeon).", "r²SCAN single point (20 atoms, 48 k-points, light settings): 18 s on 4 vCPUs (AMD EPYC).", "r²SCAN single point, 20 runs (spin-polarised): from 18 s (20 atoms, 54 k-points, light settings) to 7.2 min (80 atoms, 24 k-points, light settings) on 16 vCPUs, summing to 25 min.", "r²SCAN single point with band energies, 2 runs (20 atoms, 90 k-points, spin-polarised): 93 s (bands at 57 k-points) and 2.1 min (bands at 107 k-points) on 16 vCPUs (Intel Xeon).", "Together these used 15 vCPU-hours."]}}